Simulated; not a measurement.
{"formula": "NiAl2S4", "space_group": "R-3m", "property": "magnetic ordering temperature, exchange couplings and magnons", "method": {"name": "r²SCAN+rVV10 fit to collinear orders' energies, with a classical Monte Carlo", "program": "The DFT code and UppASD 6.0.2", "known_error": "On insulators in our tests, it came within a quarter of the measured ordering temperature for 8 of 17, and was mostly too high."}, "notes": ["These values belong to the calculated collinear order, which may well not be the real one, and another order would have others.", "The couplings are from the energies of collinear orders, with the relaxed crystal held. 14 runs were made, in cells of up to 28 atoms. The k-meshes have 20 to 49 points. The order's distortion, which is averaged out of the structure, is left out of these runs too. It lowers the calculated order, so the model can understate that order's stability and its ordering temperature.", "The model leaves out anisotropy, which can hold a collinear order against a small gain.", "The Curie–Weiss temperature is much rougher than an ordering temperature, and can have the wrong sign where couplings compete.", "A coupling's neighbours are the number of such pairs that an atom of its first site has, on average.", "With the same couplings, quantum spins S would have mean-field and Curie–Weiss temperatures (S + 1)/S times as large as these classical ones.", "For Cr, Mn, Fe and Ni, r²SCAN's couplings are about 1.2 to 2.2 times too strong (judging by Alaei et al., arXiv:2504.15764). Classical spins order too low, which partly hides that in the temperature.", "The remaining notes are on the crystal's structure and ground state.", "Without a U, the gap in r²SCAN+rVV10 of a compound with moments on an open d shell can be several times too narrow.", "r²SCAN+rVV10 can choose the wrong magnetic order, or give one to a crystal that really has none."], "caution": "Some of these results are doubtful; see the notes after them.", "values": {"neel_temperature_K": null, "mean_field_temperature_K": null, "curie_weiss_temperature_K": -9.2, "model_keeps_the_order": false, "magnon_bandwidth_meV": null, "mean_spins_with_what_they_induce_μB": {"Ni": 2.0}, "chief_couplings": [{"pair": "Ni–Ni", "distance_Å": 3.6, "neighbours": 6, "spins": "33% opposed", "J_meV": 5.12}, {"pair": "Ni–Ni", "distance_Å": 7.2, "neighbours": 6, "spins": "67% opposed", "J_meV": -5.52}]}, "structure": {"cell": {"a": 3.598, "c": 36.116}, "sites": [["Ni", "3a", 0, 0, 0], ["Al", "6c", 0, 0, 0.2394], ["S", "6c", 0, 0, 0.1215], ["S", "6c", 0, 0, 0.2996]], "relaxed_in": "r²SCAN+rVV10", "starting_structure": "a calculated one from the Alexandria database"}, "ground_state": {"method": "r²SCAN+rVV10", "program": "dft", "energy_above_hull_meV_per_atom": 14, "magnetic_order": "antiferromagnetic"}, "notes_on_the_results": {"notes": ["They are fitted to E = −Σ J e·e over pairs of unit vectors, so a positive J favours parallel spins. There are 4 couplings, out to 12.2 Å, which take in those of longer bonds. Of the couplings, 2 are too small to tell from none, and taken as none. The fit misses the energies by 0.05 meV per spin, where those energies span 32 meV per spin.", "All of one atom's couplings add up to: Ni +21.3 meV. In such a sum each counts as positive where it favours this order. In the model, parallel spins lie 12 meV per spin above this order, with the structure held.", "Cooled in UppASD, the model ends in a spiral or canted state, 2.2 meV per spin below this order. That gain is 17.3% of the cooled state's energy. In that state the Ni–Ni pairs at 7.20 Å that are parallel in this order have a mean cosine of −0.98, and the Ni–Ni pairs at 7.20 Å that are opposed in this order have a mean cosine of −0.11.", "In a classical Monte Carlo (UppASD) the cooled state orders at 32 K, against 99 K in mean field. Since that state isn't the collinear order that was calculated, neither of its temperatures is given as a value. In one direction its order has next to no stiffness, since its layers or chains are hardly coupled or since couplings cancel, and a lone layer or chain of such spins never quite orders. So the Monte Carlo's figure is only an estimate: the temperature at which the order spreads across the finite sample that was simulated, or across one of its layers. Whether and where the real crystal orders would depend on its anisotropy and on quantum fluctuations, which are left out.", "The remaining notes are on the crystal's structure and ground state.", "A non-collinear magnetic order, of which none was calculated, is likely to be lower.", "In its magnetic order, a distortion shifts atoms by up to 0.01 Å, which is averaged out in the structure that is given."]}, "run_times": {"this_property": ["r²SCAN+rVV10 single point, 10 runs (spin-polarised): from 7 s (28 atoms, 20 k-points) to 15 s (28 atoms, 40 k-points) on 16 vCPUs, summing to 1.8 min.", "r²SCAN+rVV10 single point, 4 runs (14 atoms, spin-polarised): from 9 s (40 k-points) to 12 s (49 k-points) on 4 vCPUs (Intel Xeon), summing to 41 s.", "UppASD, classical Heisenberg Monte Carlo temperature scan with the model's ground state (4 spins and 24 couplings per cell, supercells of some thousands of spins): 67 s on 16 vCPUs (AMD EPYC).", "Together these used 50 vCPU-minutes."]}}